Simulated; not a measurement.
{"formula": "Ni3Al", "space_group": "Pm-3m", "property": "sound speeds, the Debye temperature, and rough estimates of the thermal conductivity", "method": {"name": "Christoffel's equation for sound, starting from the crystal as relaxed in revPBE", "program": "dft", "run_in": "revPBE", "by_quantity": ["Debye temperature, longitudinal speed of sound, transverse speed of sound: revPBE, from the elastic constants"], "in_general": "The elastic constants, from strained cells in the ground state's own method, give the speeds and the Debye temperature. Cahill's model gives the conductivity of a glass, and Slack's formula a rough one for the crystal, with no scattering calculated and the anharmonicity guessed from Poisson's ratio. In our test on 51 measured crystals, with r²SCAN's elastic constants, Slack's was typically off by a factor of 2.6, either way. The ground state's own program gives the stresses. Our own scripts fit the elastic constants to them, and apply the published formulas."}, "values": {"longitudinal_sound_speed_of_a_polycrystal_in_km/s": 6.25, "shear_sound_speed_of_a_polycrystal_in_km/s": 3.4, "Debye_mean_of_the_sound_speeds_in_km/s": 3.73, "highest_sound_speed_in_any_direction_in_km/s": 6.83, "lowest_sound_speed_in_any_direction_in_km/s": 2.52, "acoustic_impedance_of_a_polycrystal_in_MRayl": 45.6, "Debye_temperature_from_the_elastic_constants_in_K": 491, "least_lattice_thermal_conductivity_at_300_K_by_Cahill's_model_in_W/(m_K)": 1.19, "lattice_thermal_conductivity_at_300_K_by_Slack's_formula_in_W/(m_K)": null}, "structure": {"cell": {"a": 3.589}, "sites": [["Ni", "3c", 0, 0.5, 0.5], ["Al", "1a", 0, 0, 0]], "relaxed_in": "revPBE", "starting_structure": "a calculated one from the Materials Project"}, "notes_on_the_results": {"notes": ["Sound, from the elastic constants by the DFT code's revPBE: in a polycrystal 6.25 km/s lengthwise and 3.40 in shear, from a bulk modulus of 172 GPa, a shear modulus of 84.5 GPa and a density of 7.29 g/cm³. Its acoustic impedance is 45.6 MRayl.", "The three waves' speeds in km/s are 5.66, 4.16 and 4.16 along a. Over all directions they range from 2.52 to 6.83.", "Debye temperature: 491 K, from a mean speed of 3.73 km/s, which is over the single crystal's directions and weights the slowest waves most.", "Cahill's model gives 1.19 W/(m K) at 300 K for the conductivity that its lattice would have as a glass, which is roughly the least that it could have.", "In revPBE it is a metal, whose electrons carry and scatter heat, so Slack's estimate is left out."]}, "run_times": {"this_calculation": ["revPBE relaxation in a fixed cell for the elastic constants, 3 runs (4 atoms, 21×21×21 k-mesh, spin-polarised, 1 step): 5 to 32 s each on 16 vCPUs, summing to 60 s."]}}